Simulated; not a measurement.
{"step": "BHOH* → BH* + OH*", "face": "Mo(110)", "about": "Part of a network of reactions for the thermal atomic layer deposition of Mo on itself. The slab was cut from the crystal at rev-vdW-DF2's lattice (a = 3.149 Å), and is 6.7 Å thick, with its lowest 50% of atoms held. In rev-vdW-DF2's tests of this slab with Cl, CO and an adatom, a finer k-mesh than the energies' moved an energy of adsorption by up to 0.03 eV (1.5%), a wider cell (where the site was the same) by 0.02 eV (0.8%), and more held layers by 0.02 eV (0.9%), where the percentages are of those energies' mean size. ", "method": "Plane-wave PAW DFT in our DFT code. rev-vdW-DF2 made the structures and vibrations, from starts that learned potentials proposed, and r²SCAN+rVV10, optB88-vdW and RPBE are single points on those structures. optB88-vdW is close kin to rev-vdW-DF2, so their agreement shows little, and RPBE has no dispersion, so it binds large fragments too weakly. A star marks what is adsorbed. Each fragment is alone in its cell on a clean face, where a film that grows is crowded and rough. Energies are electronic, with no zero-point energy unless they say so. The slab is Mo64, with its lowest 32 atoms held, in a cell of 1.12 nm² by 22.5 Å, with a dipole correction. Its k-mesh is 2×2 shifted for structures and 3×3 for energies, which are extrapolated from a Gaussian smearing of 0.2 eV. Each energy had a search for lower electronic states. rev-vdW-DF2's also tested for a magnet, and the other methods have spin only where it found one. Wavenumbers are with the slab held still, so by the reduced mass the stretch of a bond to one of its atoms is too low, by up to about half where that atom is much the lighter. Reactants and products are each at their lowest found, and apart, from runs that aren't among those timed here. Atoms count as bonded within 1.22 times the sum of their covalent radii plus 0.1 Å, and hollows of different stacking aren't told apart.", "search": "The learned potential PET-MAD began 18 scans and 40 guesses with the bonds half made, and refined the lowest, which it also tried at 24 other places. Another learned potential climbed from 32 copies of the lowest tops. DFT tried 3 of the lowest paths, and a lower one may exist. Moves between sites and conformers are taken to be faster than the step. One calculator jumped between all these structures, which is the likely cause of any warning on its trajectory's energy.", "known_errors": ["Against 15 barriers of small molecules on Ru, Rh, Ir and NiAl, derived from measurements (three are those of functionals that match molecular beams, one of them RPBE), the mean absolute error was 0.41 eV (46% of the mean size) in rev-vdW-DF2, 0.50 (55%) in r²SCAN+rVV10, 0.35 (39%) in optB88-vdW and 0.16 (18%) in RPBE. On average rev-vdW-DF2 put the 7 from the gas 0.56 eV (77%) too low, the 5 splittings on the surface 0.29 eV (31%) too low and the 3 recombinations 0.28 eV (22%) too high. In rev-vdW-DF2, 29 differences between them of over 0.2 eV (0.87 on average) were 58% off, and 86% had the right sign. So rev-vdW-DF2 missed our pass mark (0.2 eV and 25%, with differences under 50% off and 85% right in sign). RPBE met it. Trends between faces are barely tested. No measured case had a halogen, a precursor or a large ligand, or was on Mo or a silicide.", "A random 162 steps were searched again on PET-MAD alone, about three times as hard and from another seed. In rev-vdW-DF2 its top was over 0.1 eV lower (about 14% of a typical barrier) in 24, and that much higher in 11. Only 10 of the lower ones were converged saddles that lead to the products, and those were at most 0.5 eV lower.", "As a test of the program alone, VASP made r²SCAN+rVV10 single points on the same structures for 1099 steps of smaller fragments without spin. Its barriers differed from our DFT code's by a mean 0.004 eV (0.6% of their mean size), and by at most 0.03."], "outcome": "The top is a saddle that was converged on DFT's forces, with a negative curvature along its mode. DFT relaxations from its two sides gave the structures before and after it. Those could stop at 0.05 eV/Å, so either may be a shelf and no true minimum.", "top_above_the_reactants_eV": {"rev-vdW-DF2": 0.97, "r²SCAN+rVV10": 1.0, "optB88-vdW": 0.91, "RPBE": 1.19, "range": "0.28 eV, 28% of their mean size (0.09 eV without RPBE)"}, "reaction_energy_eV": {"rev-vdW-DF2": -0.11, "r²SCAN+rVV10": -0.25, "optB88-vdW": -0.12, "RPBE": 0.15, "range": "0.40 eV, 254% of their mean size (0.14 eV without RPBE)", "signs": "differ, but only by RPBE's"}, "rates": {"about": "By transition-state theory, at kT/h over the highest in free energy of the top and the two sides, with no tunnelling, diffusion or count of equivalent paths. Where two fragments meet, a constant is per site, and is to be multiplied by both coverages. The adsorbate's atoms vibrate harmonically on a rigid slab, with imaginary modes and those under 50 cm⁻¹ raised to that, which understates the entropy of what is loosely bound.", "°C": [200, 300, 400], "forward": {"rev-vdW-DF2_zero_point_change_to_the_top_eV": -0.06, "rev-vdW-DF2_prefactor_over_the_top_at_300_°C_per_s": "2.8e+12", "log10_rate_constant_per_s": {"rev-vdW-DF2": [2.7, 4.4, 5.7], "r²SCAN+rVV10": [2.3, 4.1, 5.4], "optB88-vdW": [3.3, 4.9, 6.1], "RPBE": [0.4, 2.5, 4.1], "range": [2.9, 2.4, 2.0], "range_without_RPBE": [1.0, 0.8, 0.7]}}, "backward": {"rev-vdW-DF2_zero_point_change_to_the_top_eV": -0.02, "rev-vdW-DF2_prefactor_over_the_top_at_300_°C_per_s": "1.4e+13", "log10_rate_constant_per_s": {"rev-vdW-DF2": [1.8, 3.8, 5.2], "r²SCAN+rVV10": [-0.1, 2.2, 3.9], "optB88-vdW": [2.2, 4.2, 5.5], "RPBE": [2.2, 4.2, 5.5], "range": [2.3, 2.0, 1.6], "range_without_RPBE": [2.3, 2.0, 1.6]}}}, "in_rev-vdW-DF2": {"apart": {"BHOH*": "B to 3 Mo; H to 1 Mo", "BH*": "B to 4 Mo; H to 1 Mo", "OH*": "O to 3 Mo"}, "along_the_path": {"before": {"eV_against_the_top_on_the_structures_mesh": -0.46, "parting_B1–O3_Å": 1.5, "bonded": "B to 3 Mo; O to 2 Mo"}, "top": {"eV_against_the_top_on_the_structures_mesh": 0.0, "parting_B1–O3_Å": 2.12, "bonded": "B to 3 Mo; O to 2 Mo"}, "after": {"eV_against_the_top_on_the_structures_mesh": -0.68, "parting_B1–O3_Å": 2.78, "bonded": "B to 3 Mo; O to 3 Mo"}}, "at_the_top": {"bonds_to_the_slab_Å": {"B1–Mo(s)": [2.23, 2.25, 2.56], "O3–Mo(s)": [2.13, 2.17]}, "own_bonds_Å": {"B1–H2": 1.2, "O3–H4": 0.98}, "bader_charge_e": -0.91, "bader_charges_e": {"B1": 0.27, "H2": -0.58, "O3": -1.17, "H4": 0.57}, "work_function_eV": {"clean": 4.84, "with_it": 4.68}, "d_band_centre_of_the_bonded_atoms_when_clean_eV": -0.21, "largest_move_of_a_slab_atom_Å": 0.12, "wavenumbers_cm-1": "299i 112 261 266 409 445 463 475 657 749 2548 3583", "structure_Å": "B1 0.00 0.00 1.65; H2 -0.10 -0.01 2.84; O3 2.12 -0.07 1.71; H4 2.70 0.18 2.46; Mo(s) 1.62 1.22 0.10; Mo(s) -0.19 -1.47 -0.01; Mo(s) -1.01 1.22 0.05; Mo(s) 2.66 -1.41 0.09"}}, "run_times": ["a search for a fragment's poses with the learned potential PET-MAD (68 atoms): 146 s on 16 vCPUs (AMD EPYC).", "a search for a step's saddles with the learned potential PET-MAD (68 atoms): 761 s on 16 vCPUs (AMD EPYC).", "rev-vdW-DF2 search for a saddle and its ends in our DFT code, with the learned potential PET-MAD choosing the steps (68 atoms): 1,051 s on 16 vCPUs (AMD EPYC).", "rev-vdW-DF2 relaxation of a slab in our DFT code (64 atoms): 29 s on 16 vCPUs (AMD EPYC).", "rev-vdW-DF2 single point on a slab in our DFT code, with a search for lower electronic states, 3 runs (64 to 68 atoms): 19 to 387 s each on 16 vCPUs (AMD EPYC).", "r²SCAN+rVV10 single point on a slab in our DFT code, with a search for lower electronic states, 2 runs (64 to 68 atoms): 123 to 191 s each on 16 vCPUs (AMD EPYC).", "optB88-vdW single point on a slab in our DFT code, with a search for lower electronic states, 2 runs (64 to 68 atoms): 37 to 65 s each on 16 vCPUs (AMD EPYC).", "RPBE single point on a slab in our DFT code, with a search for lower electronic states, 2 runs (64 to 68 atoms): 32 to 57 s each on 16 vCPUs (AMD EPYC).", "searches for saddles and their ends with a learned potential, and not DFT (68 atoms): 20 s on one shared H100.", "rev-vdW-DF2 force constants of an adsorbate by finite differences in our DFT code (68 atoms): 399 s on 16 vCPUs (AMD EPYC)."]}